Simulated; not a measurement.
{"film": "amorphous Al₃O₃N", "gas": "Ne", "method": "Plane-wave PAW DFT in VASP 6.6.1, at Γ, in fixed periodic cells with one neutral molecule or atom of the gas. The learned potential PET-MAD-S 1.6, with D3, proposed the sites and paths, and chose the optimiser's steps. Any structure here was then relaxed on r²SCAN+rVV10's own forces, with a cutoff of 400 eV and VASP's standard PAW datasets for most non-metals. Those settings also gave the vibrations, and leave multiple bonds such as N₂'s about 1% too long. Energies are single points at those structures, with more accurate datasets and a cutoff of 600 eV, in r²SCAN+rVV10, rev-vdW-DF2, PBE0-D3(BJ) and r²SCAN. The last lacks long-range dispersion, and any of them may prefer another site or path than the first's. Spin is assumed to be absent. Energies have no zero-point or thermal term, unless they say so.", "cells": "The film is modelled by 6 periodic cells, with no surface, which were chosen from 12 for a low energy and a wide gap. First the learned potential PET-MAD-S 1.6 quenched them from the melt at a median of about 60 K/ps, with springs to keep hot anions from pairing. r²SCAN, in an earlier build of our DFT code, then aged each by keeping whichever of over 100 local disturbances lowered it, and r²SCAN+rVV10 relaxed it to zero stress. This case tried 5 of them, with their atoms relaxed again in VASP.", "check_against_measurements": "This case has no verdict of its own. r²SCAN+rVV10's medians, with zero-point energy, were compared with measurements by marks that were set beforehand. For He, Ne, H₂, O₂, Ar and N₂ in plain, melt-quenched amorphous SiO₂ they're 0.07 eV from silica glass's heats of solution on average, and five bind too strongly. That passes the mark of 0.1 eV, but is 64% of their mean size, so it shows little more than that they're small. SiO₂ of ordinary density that was built by bond switching does the same.", "known_errors": "These are in r²SCAN+rVV10, with percentages of the values' mean size. A case's cells scatter by 0.12 eV (33%) on average, as a standard deviation, so a median of five is itself rough. In cells of 22 films, nearly all of light elements, eight k-points, relaxing at the final settings, or single points in a second code (our DFT code) each moved the value by at most 0.006 eV (under 2%) on average, as did eight copies of the cell with one molecule, in the learned potential. A harder search from another seed found a site more than 0.05 eV lower in 1 of 30 cells, by 0.38 eV (57% of that one).", "film_alone": {"atoms_in_a_cell": {"Al": 48, "N": 16, "O": 48}, "density_g_per_cm3": 3.17, "median_gap_at_Γ_eV": {"r²SCAN+rVV10": 3.64, "rev-vdW-DF2": 3.13, "PBE0-D3(BJ)": 5.35, "r²SCAN": 3.71}}, "definitions": "A cell's energy of solution is that of moving one molecule or atom from the vacuum to the lowest site found in that cell, and is negative where it binds. The gas has to stay whole, with no new covalent bond, though it may bind to a metal's ion, and H₂O, NH₃, HF and H₂ to any cation. The potential relaxed it from dozens of starts in each cell, and r²SCAN+rVV10 from the lowest few of those. A real film also has rare sites that cells so small lack, which could hold the first of a gas more tightly. The gas's vibrations are harmonic, with the film held. One whose force constant is negative or under 0.05 eV/Å² is listed as soft, and is raised to that wherever it's used. The film's strain energy is that of its atoms as they stand, with the gas taken away, minus the relaxed film's. Two of the film's atoms count as bonded up to 0.33 Å beyond their covalent radii's sum, but not a metal to a metal, Si or Ge, nor two cations that only share an edge. A bond is listed as broken or made only if their distance also changes by more than 0.5 Å.", "cells_with_a_value": 5, "median_energy_of_solution_eV": {"r²SCAN+rVV10": 0.6, "rev-vdW-DF2": 0.8, "PBE0-D3(BJ)": 0.77, "r²SCAN": 0.75}, "methods_with_dispersion_agree": {"on_the_sign": true, "spread_eV": 0.2, "as_a_percent_of_r²SCAN+rVV10's": 33}, "r²SCAN+rVV10's_median_with_the_gas's_zero-point_energy_eV": 0.64, "by_cell": {"cell 1": {"energy_above_the_free_gas_eV": {"r²SCAN+rVV10": 0.55, "rev-vdW-DF2": 0.77, "PBE0-D3(BJ)": 0.71, "r²SCAN": 0.7}, "r²SCAN+rVV10": {"zero-point_energy_above_the_free_gas's_eV": 0.03, "gas's_wavenumbers_per_cm": [100, 130, 320], "nearest_contacts_Å": "Ne···O 2.36, Ne···Al 2.43, Ne···O 2.48, Ne···O 2.59, Ne···O 2.63, Ne···Al 2.74", "gas's_Bader_charge": -0.06, "from_its_centre_to_the_untouched_film's_nearest_atom_Å": 2.2, "film's_largest_move_Å": "O 0.22", "film's_strain_energy_eV": 0.14, "film's_bonds_changed": "none", "film's_atoms_within_4_Å_of_that_centre": "O -0.59 -1.26 1.91; Al 1.03 0.85 -2.03; O -0.75 1.04 -2.12; O 0.89 2.29 -0.81; O 0.85 -1.10 -2.23; Al 1.22 -1.70 1.77; Al -0.89 2.45 -1.06; O -0.12 1.35 2.48; N 2.32 -0.12 1.67; O 2.70 0.37 -1.42; O -1.98 -2.32 -0.43; Al -2.20 -1.80 1.27; O 0.97 -3.00 0.59; Al -1.50 0.13 2.86; O -2.89 -0.23 1.67; N -1.63 2.87 0.63; Al 3.33 0.59 0.24; Al 1.53 0.92 2.90; Al -0.56 -3.36 -0.25; Al -2.14 0.19 -2.69; Al -0.31 3.01 1.89; Al -0.16 -2.26 -3.11; Al 2.53 -1.85 -2.29; O -3.49 0.62 -1.68"}}, "cell 2": {"energy_above_the_free_gas_eV": {"r²SCAN+rVV10": 0.82, "rev-vdW-DF2": 0.99, "PBE0-D3(BJ)": 0.97, "r²SCAN": 0.97}, "r²SCAN+rVV10": {"zero-point_energy_above_the_free_gas's_eV": 0.04, "gas's_wavenumbers_per_cm": [140, 180, 320], "nearest_contacts_Å": "Ne···O 2.38, Ne···O 2.46, Ne···N 2.46, Ne···O 2.55, Ne···O 2.60, Ne···Al 2.62", "gas's_Bader_charge": -0.07, "from_its_centre_to_the_untouched_film's_nearest_atom_Å": 2.24, "film's_largest_move_Å": "O 0.22", "film's_strain_energy_eV": 0.17, "film's_bonds_changed": "none", "film's_atoms_within_4_Å_of_that_centre": "O -2.14 -0.88 0.54; O 0.35 -1.59 1.84; N 0.86 0.81 -2.16; O 2.00 1.58 0.12; O -0.49 1.88 1.74; Al -0.65 1.77 -1.82; Al -1.29 -1.16 2.11; Al 1.90 -0.66 -1.95; Al 0.79 2.67 0.81; N 1.79 -2.21 -0.81; O -2.12 0.75 -1.93; Al 1.88 -1.98 1.16; N -0.54 3.07 -0.51; Al -1.78 2.66 0.88; Al -2.34 -2.36 -0.43; O 1.78 1.16 2.59; Al 3.01 0.88 1.35; Al 2.37 1.86 -1.66; Al -3.41 0.14 -0.75; O -1.15 -2.83 -1.81; O -1.38 0.17 3.28; Al 0.05 1.33 3.36; Al 0.42 -3.46 -1.09; O 3.42 0.36 -1.77; N 3.47 -0.94 1.42; N -3.41 2.01 0.37"}}, "cell 3": {"energy_above_the_free_gas_eV": {"r²SCAN+rVV10": 0.61, "rev-vdW-DF2": 0.8, "PBE0-D3(BJ)": 0.77, "r²SCAN": 0.76}, "r²SCAN+rVV10": {"zero-point_energy_above_the_free_gas's_eV": 0.04, "gas's_wavenumbers_per_cm": [90, 210, 310], "nearest_contacts_Å": "Ne···O 2.39, Ne···O 2.41, Ne···O 2.63, Ne···Al 2.65, Ne···Al 2.67, Ne···O 2.70", "gas's_Bader_charge": -0.06, "from_its_centre_to_the_untouched_film's_nearest_atom_Å": 2.22, "film's_largest_move_Å": "O 0.18", "film's_strain_energy_eV": 0.11, "film's_bonds_changed": "none", "film's_atoms_within_4_Å_of_that_centre": "O 1.25 -1.04 -1.75; O -0.88 0.35 2.22; O -1.82 -0.49 -1.84; Al -1.18 1.89 1.43; Al -0.43 -1.51 -2.17; O 1.13 -1.55 1.90; N 2.53 0.64 0.79; Al 2.57 -0.15 -0.92; O 0.36 2.57 0.90; N -2.51 1.12 0.40; Al -2.03 1.25 -1.55; Al -2.43 -0.33 1.58; O -0.64 2.41 -1.64; Al 0.14 -0.76 3.10; O -2.22 -2.06 1.11; Al 1.89 2.11 1.66; Al 2.89 -1.07 1.62; Al -0.09 3.57 -0.48; N -0.99 -3.17 -1.49; O 2.69 0.94 -2.32; O 1.86 -3.20 -0.04; Al 1.63 -0.40 -3.43; Al -2.62 -2.77 -0.47"}}, "cell 4": {"energy_above_the_free_gas_eV": {"r²SCAN+rVV10": 0.6, "rev-vdW-DF2": 0.83, "PBE0-D3(BJ)": 0.77, "r²SCAN": 0.75}, "r²SCAN+rVV10": {"zero-point_energy_above_the_free_gas's_eV": 0.04, "gas's_wavenumbers_per_cm": [140, 220, 280], "nearest_contacts_Å": "Ne···Al 2.27, Ne···O 2.38, Ne···O 2.51, Ne···O 2.52, Ne···O 2.60, Ne···O 2.69", "gas's_Bader_charge": -0.06, "from_its_centre_to_the_untouched_film's_nearest_atom_Å": 2.18, "film's_largest_move_Å": "O 0.21", "film's_strain_energy_eV": 0.12, "film's_bonds_changed": "none", "film's_atoms_within_4_Å_of_that_centre": "Al -0.06 2.23 0.40; O -0.98 -1.83 -1.16; O 1.83 -0.68 1.58; O -1.74 1.82 0.01; O 1.88 1.78 0.31; O -0.76 -1.78 1.86; O 1.57 -0.46 -2.23; O 0.12 2.39 -1.44; Al 2.83 0.14 0.28; Al 0.38 -1.80 -2.30; Al -0.94 -2.77 0.43; N 0.01 1.77 2.47; Al 1.36 0.58 2.74; Al -3.04 0.78 0.57; Al -2.51 -0.98 -1.72; Al 1.26 -2.39 1.91; O -2.33 0.58 -2.58; Al -1.12 2.01 -2.68; O 0.71 -3.45 0.48; N -3.51 -0.78 -0.20; Al 1.79 1.10 -3.04; O -2.92 0.59 2.27; Al -1.64 1.22 3.23; N 3.54 -1.28 -0.70; O 0.08 1.09 -3.79; O 1.58 -3.04 -1.98"}}, "cell 5": {"energy_above_the_free_gas_eV": {"r²SCAN+rVV10": 0.1, "rev-vdW-DF2": 0.29, "PBE0-D3(BJ)": 0.25, "r²SCAN": 0.24}, "r²SCAN+rVV10": {"zero-point_energy_above_the_free_gas's_eV": 0.03, "gas's_wavenumbers_per_cm": [100, 150, 210], "nearest_contacts_Å": "Ne···O 2.61, Ne···O 2.61, Ne···O 2.69, Ne···O 2.71, Ne···Al 2.73, Ne···O 2.76", "gas's_Bader_charge": -0.04, "from_its_centre_to_the_untouched_film's_nearest_atom_Å": 2.51, "film's_largest_move_Å": "O 0.10", "film's_strain_energy_eV": 0.03, "film's_bonds_changed": "none", "film's_atoms_within_4_Å_of_that_centre": "O -2.28 1.22 0.33; O 0.94 -2.41 -0.37; O 2.28 0.04 -1.42; O -0.49 1.57 -2.16; Al -1.33 2.27 -0.74; O 1.34 1.37 1.98; O -0.37 -1.71 2.19; Al 2.47 -1.46 -0.47; Al 0.97 -2.47 1.43; O -2.68 -1.51 0.34; O -0.23 3.10 0.31; Al -3.09 -0.03 -0.64; Al -2.09 -1.34 1.96; N 2.53 -1.46 1.43; Al 2.36 0.11 2.54; Al 1.02 2.97 1.52; N -1.92 0.23 3.01; Al 3.19 1.56 -1.13; Al -0.42 -0.64 3.65; Al 0.94 2.25 -2.88; Al -2.80 1.61 2.02; O 2.05 2.84 -1.57; N -3.00 0.96 -2.26; N -2.03 -1.80 -2.88"}}}, "run_times": ["r²SCAN+rVV10 relaxation and vibrations of the free gas, in VASP (1 atoms): 50 s on 16 vCPUs (AMD EPYC).", "single points in r²SCAN+rVV10, then rev-vdW-DF2, then r²SCAN, then PBE0-D3(BJ), in VASP, 16 runs (1 to 113 atoms): 209 to 1,824 s each on 16 vCPUs (AMD EPYC, Intel Xeon).", "r²SCAN+rVV10 relaxation of the film alone, in VASP, 10 runs (112 atoms): 139 to 666 s each on 16 vCPUs (AMD EPYC, Intel Xeon).", "the search for sites and paths with the learned potential PET-MAD-S 1.6, 5 runs (113 atoms): 1,724 to 7,557 s each on 16 vCPUs (AMD EPYC).", "r²SCAN+rVV10 relaxation of the gas at a site, in VASP, 12 runs (113 atoms): 115 to 244 s each on 16 vCPUs (AMD EPYC, Intel Xeon).", "r²SCAN+rVV10 search for the saddle at a top, in VASP, 26 runs (113 atoms): 295 to 3,259 s each on 16 vCPUs (AMD EPYC, Intel Xeon).", "r²SCAN+rVV10 relaxations from both sides of the highest top, in VASP, 5 runs (113 atoms): 841 to 2,024 s each on 16 vCPUs (AMD EPYC, Intel Xeon).", "single points in r²SCAN+rVV10, in VASP, 10 runs (112 atoms): 137 to 351 s each on 16 vCPUs (AMD EPYC, Intel Xeon).", "r²SCAN+rVV10 vibrations of the gas in the held film, in VASP, 10 runs (113 atoms): 259 to 492 s each on 16 vCPUs (AMD EPYC, Intel Xeon)."]}